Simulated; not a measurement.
{"formula": "Rh3In3Sn", "space_group": "R-3m", "property": "electric field gradients and quadrupole couplings", "method": {"name": "r²SCAN", "program": "dft", "known_error": "In our tests on 74 crystals, 83 quadrupole couplings of various elements lay typically 10% from the measured ones, and within 25% four times in five, though small ones can be far off."}, "notes": ["The gradients are for atoms at rest. Vzz is the tensor's principal value of largest size. A coupling is the size of eQVzz/h, for the isotope's tabulated quadrupole moment Q (Stone, IAEA, INDC(NDS)-0833, 2021).", "Spin–orbit coupling is left out, which can move the gradients at and beside In and Sn. In our tests it moved some heavy elements' by next to nothing, and Bi's in Bi₂Se₃ by over half."], "caution": "Some of these results are doubtful; see the notes after them.", "structure": {"cell": {"a": 8.975, "c": 5.567}, "sites": [["Rh", "9d", 0.5, 0, 0.5], ["In", "9e", 0.5, 0, 0], ["Sn", "3a", 0, 0, 0]], "relaxed_in": "r²SCAN", "starting_structure": "a calculated one from the Alexandria database"}, "values": {"sites": {"Rh": {"Vzz_1e21_V_per_m2": 3.29, "asymmetry": 0.32}, "In": {"Vzz_1e21_V_per_m2": 15.7, "asymmetry": 0.29, "Vzz_axis": "at 69° to its shortest bond (to Rh)", "isotope": "115In", "quadrupole_coupling_size_MHz": 292, "highest_NQR_line_MHz": 48.4}, "Sn": {"Vzz_1e21_V_per_m2": 15.0, "asymmetry": 0.0}}}, "ground_state": {"method": "r²SCAN", "program": "dft", "energy_above_hull_meV_per_atom": 73, "magnetic_order": "none"}, "notes_on_the_results": {"notes": ["By Löwdin's projections, In's p orbital along the axis of Vzz holds 0.59 electrons, and the two across it 0.74 each on average. These counts move charge from anions to cations, so they compare only between sites with like neighbours, and to about 0.03 electron. In our tests an imbalance of under 0.2 electron followed the gradient poorly.", "At Rh and Sn, a coarser mesh of k-points may change the gradient by up to a quarter, or by 0.04 × 10²¹ V/m² where it is small."]}, "run_times": {"this_property": ["r²SCAN single point with electric field gradients (7 atoms, 15×15×15 k-mesh): 16 s on 16 vCPUs (Intel Xeon).", "r²SCAN single point with electric field gradients (7 atoms, 1,372 k-points): 23 s on 4 vCPUs (Intel Xeon).", "r²SCAN single point (7 atoms, 9×9×9 k-mesh): 21 s on 4 vCPUs (Intel Xeon).", "Together these used 7.2 vCPU-minutes."]}}